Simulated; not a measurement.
{"formula": "Pt2Ge", "space_group": "P-62m", "property": "relaxed structure and ground state", "method": {"name": "vdW-DF3-opt2", "program": "VASP 6.6.1", "in_general": "The crystal is relaxed with density functional theory in VASP, a plane-wave PAW code, using vdW-DF3-opt2, a nonlocal van der Waals functional, with spin. DFT starts from a learned potential's guess (PET-MAD or PET-OMat) where that lies near the starting structure, and from the starting structure too where the guess goes far. A few collinear magnetic orders are tried wherever a moment survives, and the relaxation keeps the starting symmetry unless such an order lowers it. All this is at 0 K, for perfectly ordered crystals, without zero-point energy, spin–orbit coupling or a Hubbard U. VASP gives the energies, forces and stresses, and our own optimiser moves the atoms and the cell, with the stress corrected for the finite cutoff."}, "values": {"volume_Å3_per_atom": 15.56, "density_g_per_cm3": 16.47, "formation_energy_eV_per_atom": -0.334, "band_gap_eV": 0.0, "magnetic_order": "none"}, "structure": {"cell": {"a": 6.8, "c": 3.496}, "sites": [["Pt", "3f", 0.3767, 0, 0], ["Pt", "3g", 0.7145, 0, 0.5], ["Ge", "1a", 0, 0, 0], ["Ge", "2d", "1/3", "2/3", 0.5]], "relaxed_in": "vdW-DF3-opt2", "starting_structure": "a calculated one from the Materials Project", "before_relaxation": {"space_group": "P-62m", "cell": {"a": 6.744, "c": 3.541}, "sites": [["Pt", "3f", 0.3782, 0, 0], ["Pt", "3g", 0.7169, 0, 0.5], ["Ge", "1a", 0, 0, 0], ["Ge", "2d", "1/3", "2/3", 0.5]]}}, "notes_on_the_results": {"notes": ["Relaxed Pt₂Ge: space group P-62m, 9 atoms in the primitive cell, 15.56 Å³ per atom, 16.47 g/cm³", "Neighbours: Pt1 has 5 Ge (1 at 2.56 and 4 at 2.76 Å) and 6 Pt (2 at 2.89 and 4 at 2.90 Å). Pt2 has 4 Ge (2 at 2.45 and 2 at 2.61 Å) and 6 Pt (2 at 2.89 and 4 at 2.90 Å). Ge1 has 9 Pt (3 at 2.56 and 6 at 2.61 Å) [tricapped trigonal prism]. Ge2 has 9 Pt (3 at 2.45 and 6 at 2.76 Å). The shortest Ge–Ge distance is 3.50 Å.", "Formation energy: −0.334 eV per atom, from fcc Pt (space group Fm-3m) and Ge (space group Fd-3m).", "Magnetism: no moments. No lower state came from starting with parallel spins.", "Band gap (vdW-DF3-opt2): none, so it is a metal. Its electrons could fill whole bands, but these overlap the next by at least 1.31 eV. The density of states at the Fermi level, averaged over about 0.1 eV, is 0.20 per eV per atom."]}, "run_times": {"this_calculation": ["VASP, vdW-DF3-opt2 single point, 4 runs (9 atoms): from 40 s (225 k-points, light settings) to 2.1 min (396 k-points) on 16 vCPUs, summing to 5.2 min.", "The learned potential PET-OMat, finite-difference Hessian to precondition DFT's relaxation (9 atoms): 7 s on 4 vCPUs (AMD EPYC).", "VASP, vdW-DF3-opt2 relaxation (9 atoms, 200 k-points, 4 steps): 4.1 min on 16 vCPUs (Intel Xeon).", "VASP, vdW-DF3-opt2 single point with band energies (9 atoms, 396 k-points, bands at 98 k-points): 4.0 min on 16 vCPUs (Intel Xeon).", "Together these used 3.6 vCPU-hours."]}}